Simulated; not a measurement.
{"formula": "TlCrTeO6", "space_group": "P-31c", "property": "band gap", "method": {"name": "HSE06, without phonons or spin–orbit coupling, but for the values that name the coupling", "program": "dft", "known_error": "In our tests on 44 magnetic insulators of 3d metals, HSE06 missed the measured gap, mostly an edge of absorption, by 0.7 eV on average, and was usually too wide."}, "notes": ["Whether the gap is direct is judged in the zone of the magnetic cell, which is twice as large as the crystal's primitive cell and folds its bands.", "HSE06 can hold up moments and open a false gap in a compound that is really a metal, as many with one d electron or a mixed valence are.", "That is with the moments along c, and is only an estimate, since a magnet's band edges may be other states in the two methods.", "The remaining notes are on the crystal's structure and ground state.", "r²SCAN can choose the wrong magnetic order, or give one to a crystal that really has none."], "caution": "The crystal's structure or ground state is in some doubt; see the notes after the results.", "values": {"band_gap_eV": 1.72, "gap_type": "indirect", "least_direct_gap_eV": 1.77, "band_gap_with_spin_orbit_eV": 1.73}, "structure": {"cell": {"a": 5.147, "c": 9.454}, "sites": [["Tl", "2b", 0, 0, 0], ["Cr", "2c", "1/3", "2/3", 0.25], ["Te", "2d", "2/3", "1/3", 0.25], ["O", "12i", 0.0058, 0.3679, 0.6382]], "relaxed_in": "r²SCAN", "starting_structure": "a calculated one from the Open Quantum Materials Database"}, "ground_state": {"method": "r²SCAN", "program": "dft", "energy_above_hull_meV_per_atom": 0, "band_gap_eV": 0.3, "band_gap_with_spin_orbit_eV": 0.31, "magnetic_order": "antiferromagnetic"}, "notes_on_the_results": {"notes": ["The gap with spin–orbit coupling is HSE06's, plus the 0.01 eV that the coupling adds to the gap in r²SCAN on this structure.", "The coupling changes the ground state's gap by at most a third, and on average narrows its direct gaps by under a third of the least one, so the bands are taken not to be inverted by it.", "The remaining notes are on the crystal's structure and ground state.", "The ground state's band edges weren't searched for again with spin–orbit coupling, so its gap with that may be too wide."]}, "run_times": {"this_property": ["HSE06 single point with band energies (36 atoms, 16 k-points, bands at 4 k-points, spin-polarised): 55 s on 16 vCPUs (AMD EPYC)."]}}